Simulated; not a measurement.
{"material": "amorphous Ge₃₁Sb₁₁S₅₈", "nominal_atomic_percent": {"Ge": 31.0, "S": 58.0, "Sb": 11.0}, "how_its_cells_were_made": "A learned potential (a NEP) cooled 6 melts of about 100 atoms (starting temperature 1200 K) at 0.7 K/ps, under 0.3 GPa, and another, PET-MAD, annealed them. VASP, in r²SCAN+rVV10 without spin, then relaxed each glass's atoms and volume at 0 K. The melts were cooled under a load, which was chosen to bring six trial glasses near their measured densities. So fast a quench leaves more disorder than a real glass has, and the composition may really crystallise or unmix.", "cell": "Number 1 of 6. One cell's values scatter about the glass's.", "atoms_in_the_cell": {"Ge": 30, "S": 56, "Sb": 10}, "structure": {"method": "A learned potential's quench, last relaxed in r²SCAN+rVV10 by our DFT code.", "cubic_cell_side_angstrom": 13.606, "positions_angstrom": {"Ge": [[7.73, 2.98, 3.83], [9.58, 12.66, 5.92], [6.36, 6.02, 2.92], [5.38, 7.79, 7.43], [2.83, 13.12, 1.46], [0.77, 6.79, 7.04], [3.21, 5.28, 12.43], [6.03, 4.27, 0.54], [0.19, 8.69, 4.39], [11.1, 1.91, 4.85], [7.98, 12.83, 11.91], [3.17, 1.05, 5.97], [4.66, 4.61, 5.76], [10.4, 10.36, 13.06], [9.3, 6.01, 9.37], [4.97, 10.57, 0.32], [8.16, 12.92, 0.95], [6.33, 13.43, 6.34], [7.61, 9.03, 1.88], [6.87, 1.52, 11.99], [9.79, 0.71, 7.77], [4.58, 0.72, 9.26], [10.23, 3.51, 11.76], [11.52, 10.71, 8.7], [11.02, 8.26, 2.29], [3.01, 12.03, 11.57], [0.96, 10.57, 13.42], [0.93, 1.12, 4.0], [13.05, 11.94, 6.03], [2.74, 6.56, 5.38]], "S": [[3.84, 2.22, 7.73], [2.32, 6.76, 0.21], [12.11, 11.01, 11.82], [9.83, 3.68, 4.52], [1.04, 0.43, 6.16], [6.56, 11.13, 1.85], [8.61, 10.01, 11.76], [10.64, 10.73, 6.35], [2.36, 3.39, 13.29], [5.04, 12.31, 12.47], [4.98, 5.62, 7.78], [3.84, 8.54, 5.89], [3.05, 10.66, 1.46], [2.84, 12.96, 9.54], [13.48, 5.09, 8.22], [11.54, 2.6, 10.16], [1.77, 7.37, 3.48], [6.4, 13.17, 8.6], [1.5, 12.96, 12.96], [8.04, 3.41, 11.2], [13.49, 11.79, 8.29], [6.41, 2.13, 0.54], [4.84, 9.12, 9.09], [5.3, 8.67, 12.84], [11.65, 6.18, 2.73], [12.95, 2.67, 3.79], [2.69, 5.49, 10.33], [4.34, 12.82, 5.56], [12.56, 9.77, 2.88], [1.19, 8.29, 8.63], [7.86, 5.37, 1.36], [10.42, 7.62, 8.35], [10.31, 0.02, 4.01], [4.66, 4.72, 2.24], [10.5, 5.71, 11.24], [9.93, 0.49, 12.55], [11.67, 1.68, 7.0], [7.41, 7.1, 9.88], [5.45, 5.24, 12.24], [4.88, 2.1, 10.94], [2.91, 2.22, 4.07], [12.61, 7.52, 5.83], [10.17, 12.72, 9.35], [1.24, 10.42, 5.32], [5.79, 8.13, 2.94], [7.55, 11.85, 5.45], [10.82, 8.22, 0.06], [7.0, 1.94, 6.0], [13.01, 1.9, 13.3], [7.31, 8.22, 6.46], [9.15, 8.6, 3.45], [9.15, 4.46, 7.78], [0.73, 13.08, 2.57], [9.95, 11.46, 1.28], [6.98, 5.17, 4.87], [2.23, 10.0, 11.49]], "Sb": [[0.27, 2.92, 11.17], [0.24, 5.82, 10.57], [11.06, 3.02, 0.64], [7.82, 2.54, 8.53], [8.38, 9.01, 8.53], [1.46, 4.85, 1.57], [12.47, 5.5, 0.51], [7.7, 8.01, 12.95], [2.74, 9.95, 7.74], [11.82, 13.54, 11.13]]}}, "density": {"method": "The volume that VASP's r²SCAN+rVV10 gave after the learned potential's quench.", "known_error": "It was about 4% under the measured density in 32 chalcogenide glasses and films.", "g_per_cm3": 3.42}, "thermal_conductivity": {"method": "Calculated by the harmonic theory of Allen and Feldman, in r²SCAN+rVV10 without spin, by our plane-wave PAW DFT code. That relaxed the cell's atoms again at its volume, to 0.003 eV/Å, and found its force constants by perturbation theory, at 300 eV and Γ. They were interpolated to 4×4×4 wavevectors, with the long-ranged forces of the Born charges. A mode's diffusivity sums its couplings to the others by the heat flux, and we gave that sum's delta function a Gaussian's standard deviation of 0.58 meV, which is four spacings of the lower half of the modes. The modes have Bose–Einstein statistics, and the structure is frozen at every temperature. Anharmonicity, the long free paths of sound waves, any electrons' heat and a film's interfaces are left out.", "known_error": "It usually reads low, and it failed its check on changes. For about 35 chalcogenide glasses and films at room temperature, it gave a median of about 0.75 of the measured value, and 0.6 to 1.15 for eight in ten. Most bulk selenides read about 0.7, as did Ge₂Sb₂Te₅, the best-measured film, while one laboratory's films and two Te-rich glasses mostly read high. It followed the changes among bulk Ge–Ga–Se glasses, but among like tellurides it did worse than assuming none. Other temperatures are unchecked, and many such glasses soften or crystallise below 600 K.", "at_300_k_w_per_m_k": 0.2, "along_x_y_and_z_at_300_k_w_per_m_k": [0.245, 0.174, 0.182], "by_temperature_w_per_m_k": {"100 K": 0.162, "150 K": 0.181, "200 K": 0.191, "250 K": 0.197, "300 K": 0.2, "400 K": 0.204, "500 K": 0.206, "600 K": 0.207}}, "dielectric_response": {"method": "Perturbation theory in r²SCAN+rVV10 by our DFT code, on one shifted k-point, with the ions' part from the harmonic modes at Γ. One soft mode can dominate that part in a cell.", "known_error": "These weren't checked against measurements, and defect levels in a quenched cell's gap can inflate them. In 99 chalcogenide cells the electronic constant was a median 6% above that of a method in VASP, and the static one 9%.", "electronic_dielectric_constant": 6.68, "static_dielectric_constant": 13.1, "mean_born_charges_e": {"Ge": 2.37, "S": -1.69, "Sb": 2.34}}, "run_times": ["r²SCAN+rVV10 relaxation, perturbation theory with a field and Allen–Feldman sums in our DFT code (96 atoms): 567 s on 16 vCPUs (AMD EPYC)."]}